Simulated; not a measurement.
{"formula": "C4H5EuN2O7S", "space_group": "P2_1/c", "property": "plasma frequency and Fermi velocity", "method": {"name": "r²SCAN+rVV10", "program": "The DFT code and BoltzTraP2 26.3.1", "known_error": "In our tests on 28 metals, its plasma frequencies missed the measured ones by 13% in the median and were mostly too high, most of all in the magnets Fe and FeSn, at 1.7 and 2.6 times the measured."}, "notes": ["BoltzTraP2 interpolated the bands from 200 irreducible k-points. The sums over the Fermi surface are at 300 K, without spin–orbit coupling. The plasma frequency is Drude's, unscreened. All electrons are taken to have one mean free path λ, which isn't calculated. Correlations that make electrons heavier are left out.", "These are the figures of the magnetic order that is given, and can change much with that order.", "The remaining notes are on the crystal's structure and ground state.", "r²SCAN can make the volume of a compound of divalent Eu 5% too small. It also binds trivalent Eu too weakly, by about 0.6 eV for each Eu atom beyond its usual error, in our test against measurement."], "caution": "Some of these results are doubtful; see the notes after them.", "structure": {"cell": {"a": 11.147, "b": 6.498, "c": 12.144, "beta": 107.96}, "sites": [["Eu", "4e", 0.1623, 0.1359, 0.1064], ["C", "4e", 0.2798, 0.2223, 0.8924], ["C", "4e", 0.3937, 0.2318, 0.9932], ["C", "4e", 0.4813, 0.7382, -0.0032], ["C", "4e", 0.4954, 0.2232, 0.1754], ["O", "4e", 0.0434, 0.0154, 0.2282], ["O", "4e", 0.0531, 0.6799, 0.5077], ["O", "4e", 0.1304, 0.0062, 0.6003], ["O", "4e", 0.1808, 0.1571, 0.912], ["O", "4e", 0.2005, 0.6174, 0.9419], ["O", "4e", 0.2632, 0.7029, 0.6274], ["O", "4e", 0.2869, 0.222, 0.2955], ["N", "4e", 0.3811, 0.2083, 0.1015], ["N", "4e", 0.4192, 0.7456, 0.8813], ["H", "4e", 0.0347, 0.0622, 0.8059], ["H", "4e", 0.0823, 0.5305, 0.8077], ["H", "4e", 0.325, 0.7257, 0.8455], ["H", "4e", 0.4308, 0.7166, 0.0585], ["H", "4e", 0.4799, 0.7137, 0.2321], ["S", "4e", 0.1632, 0.6748, 0.0427]], "relaxed_in": "r²SCAN+rVV10", "starting_structure": "a measured one from the Crystallography Open Database"}, "values": {"plasma_frequency_eV": 0.26, "rms_fermi_velocity_1e5_m_per_s": 0.5, "resistivity_times_mean_free_path_1e-16_ohm_m2": 531, "lowest_plasma_frequency_eV": 0.05, "highest_plasma_frequency_eV": 0.38, "resistivity_times_mean_free_path_along_best_axis_1e-16_ohm_m2": 277, "resistivity_times_mean_free_path_along_worst_axis_1e-16_ohm_m2": null, "spin_polarisation_of_current_percent": 28}, "ground_state": {"method": "r²SCAN+rVV10", "program": "dft", "energy_above_hull_meV_per_atom": 100, "magnetic_order": "ferromagnetic", "kind_of_order_is_decided_in_this_method": false}, "notes_on_the_results": {"notes": ["The plasma frequency is 0.38 eV along b, 0.23 along c and 0.05 normal to the bc plane, with a root mean square of 0.26.", "The resistivity times λ is 277 × 10⁻¹⁶ Ω m² along b, 577 at 5° from c and 3200 at 5° from the normal to the bc plane, with a harmonic mean of 531. A product of over 999 isn't given as a value, since it is only rough, and the k-mesh's noise can make it far too low.", "The mean plasma frequency is 0.21 eV for the majority spin and 0.15 eV for the minority spin, which add in squares. In these sums the two spins have 0.09 and 0.01 states per eV and atom, with root-mean-square velocities of 0.43 and 0.81 × 10⁵ m/s. With one relaxation time, the current's spin polarisation is 28%, in favour of the majority spin.", "A plasma frequency under 0.2 eV may be mostly the k-mesh's noise.", "r²SCAN+rVV10 puts europium's filled 4f states too high, so the real crystal may be a semiconductor, with no Fermi surface.", "The remaining notes are on the crystal's structure and ground state.", "Its Eu has a moment of about 6 μB, which marks it as trivalent, or nearly so. The real trivalent ion has no moment in its ground state, since its orbital moment, which is left out here, cancels its spin. r²SCAN+rVV10 also puts its one empty majority-spin 4f level at or just above the Fermi level, which closes any real gap or makes it far too narrow.", "The magnetic order is undecided, since the lowest states are too close to rank with confidence.", "The ground state's Fermi level lies about 0.2 eV below a gap of about 3.7 eV, with 4 holes between them for every 80 atoms. A functional without exact exchange, or a high symmetry, can spread out a carrier that the real crystal traps. r²SCAN puts europium's filled 4f states too high, which often closes a gap, and then makes its magnetic order unreliable. In that functional the crystal's electrons nearly fill whole bands, so the real one may well be a semiconductor.", "r²SCAN+rVV10 can choose the wrong magnetic order in a metal."]}, "run_times": {"this_property": ["r²SCAN+rVV10 single point with band energies, 7 runs (80 atoms, 120 k-points, spin-polarised): from 2.5 min (bands at 33 k-points) to 5.4 min (bands at 160 k-points) on 16 vCPUs (AMD EPYC), summing to 29 min.", "BoltzTraP2, band interpolation and Boltzmann transport, 3 runs (80 atoms, 8 bands): from 2 s (33 irreducible k-points) to 3 s (78 irreducible k-points) on 4 vCPUs (AMD EPYC), summing to 7 s.", "Together these used 7.7 vCPU-hours."]}}